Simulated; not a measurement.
{"formula": "BaAgNbSe4", "space_group": "P2_1/m", "property": "effective masses", "method": {"name": "r²SCAN+rVV10 without spin–orbit coupling or phonons, as the bare bands' conductivity masses, averaged over each edge's carriers at 300 K", "program": "The DFT code and BoltzTraP2 26.3.1", "known_error": "In our tests against HSE06 with spin–orbit coupling, r²SCAN's mean masses were 8% off for the electrons of 12 semiconductors and 13% off for the holes of nine, which were mostly too light."}, "notes": ["A carrier's mass is the harmonic mean over directions.", "The distance to the next band is the least at one k-point, among the states within 0.1 eV of the edge.", "Coordinates of k are in the reciprocal axes of the conventional cell.", "The remaining notes are on the crystal's structure and ground state.", "r²SCAN+rVV10 puts Cu's and Ag's filled d levels too high, so such a compound's gap is typically 0.6 to 1.1 eV too narrow, and can close."], "structure": {"cell": {"a": 6.259, "b": 7.461, "c": 8.871, "beta": 104.79}, "sites": [["Ag", "2e", 0.1966, 0.25, 0.3533], ["Ba", "2e", 0.262, 0.25, 0.9206], ["Nb", "2e", 0.6958, 0.25, 0.3109], ["Se", "2e", 0.8526, 0.25, 0.0857], ["Se", "2e", 0.9611, 0.25, 0.5576], ["Se", "4f", 0.4562, -0.0065, 0.2737]], "relaxed_in": "r²SCAN+rVV10", "starting_structure": "a calculated one from the Alexandria database"}, "values": {"electron_mass_mₑ": 2.7, "electron_masses_by_direction_mₑ": {"at 5° from the normal to the ab plane": 2.3, "along b": 2.7, "at 5° from a": 3.5}, "electron_density_of_states_mass_mₑ": 4.8, "effective_density_of_conduction_states_at_300_K_per_cm3": 2.6e+20, "conduction_bottom_at": "near k = (0, 0.13, 0)", "distance_to_the_next_conduction_band_eV": 0.0, "hole_mass_mₑ": 1.4, "hole_masses_by_direction_mₑ": {"normal to the bc plane": 0.88, "along b": 1.2, "along c": 4.0}, "hole_density_of_states_mass_mₑ": 1.9, "effective_density_of_valence_states_at_300_K_per_cm3": 6.4e+19, "valence_top_at": "zone-boundary point k = (0.5, 0, 0)", "distance_to_the_next_valence_band_eV": 0.04}, "ground_state": {"method": "r²SCAN+rVV10", "program": "dft", "energy_above_hull_meV_per_atom": 70, "magnetic_order": "none"}, "run_times": {"this_property": ["r²SCAN+rVV10 single point with band energies, 6 runs (14 atoms, 24 k-points): from 11 s (bands at 48 k-points) to 31 s (bands at 320 k-points) on 16 vCPUs (AMD EPYC), summing to 2.3 min.", "BoltzTraP2, band interpolation and Boltzmann transport (14 atoms, 8 bands, 616 irreducible k-points): 24 s on 4 vCPUs (AMD EPYC).", "Together these used 38 vCPU-minutes."]}}